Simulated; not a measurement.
{"formula": "Pd3Zn", "space_group": "P6_3/mmc", "property": "optical response and colour of a metal", "method": {"name": "r²SCAN", "program": "dft", "known_error": "In our tests on 21 metals, its reflectance near 633 nm missed the measured one by 4 percentage points in the median, but by 19 to 28 in copper, TiN and AuAl₂, and in an earlier test by 38 in VN."}, "notes": ["The spectrum is that of independent particles, without local fields or spin–orbit coupling. The free electrons' damping isn't calculated, but taken as 0.1 eV. The transitions between bands are smeared by 0.1 eV, and their lifetimes, which would smooth peaks and dips, are left out.", "A reflectance is a flat surface's at normal incidence, and the colour is that of its mirror reflection in daylight. They and ε are means over polarisations. The film is free-standing and has that mean ε, and the sunlight is AM1.5G. The sphere is far smaller than the wavelength, and a value for a range is a mean over photon energy.", "The lowest plasmon is taken as the first energy at which ε₁ rises through zero with an ε₂ under 2, or under 5 if that zero is sharp."], "values": {"unscreened_plasma_energy_of_free_electrons_eV": 4.93, "least_unscreened_plasma_energy_over_polarisations_eV": 4.27, "polarisation_of_plasmon_and_onset": "across c", "lowest_plasmon_eV": null, "interband_onset_eV": null, "reflectance_percent": {"450 nm": 55, "550 nm": 57, "633 nm": 60, "650 nm": 61}, "permittivity_at_633_nm": {"ε1": -6.9, "ε2": 17}, "interband_ε2": {"0.5 eV": 57, "0.75 eV": 46, "1 eV": 38, "1.25 eV": 30, "1.5 eV": 23, "2 eV": 17, "3 eV": 11, "5 eV": 5.3}, "plasmonic_quality_−ε1/ε2_at_633_nm": 0.39, "colour_CIELAB": {"L*": 80, "a*": 2, "b*": 2, "C*": 3}, "sunlight_absorbed_by_an_opaque_piece_percent": 35, "daylight_through_a_10_nm_film_percent": 27, "width_of_hyperbolic_range_eV": 0.0, "absorption_of_a_small_sphere_in_water_um2_per_um3": {"400 to 700 nm": 19, "700 to 1350 nm": 4.7}, "mean_interband_ε2_from_800_to_2500_nm": 38}, "structure": {"cell": {"a": 5.488, "c": 4.466}, "sites": [["Pd", "6h", 0.8316, 0.6632, 0.25], ["Zn", "2c", "1/3", "2/3", 0.25]], "relaxed_in": "r²SCAN", "starting_structure": "a calculated one from the Materials Project"}, "ground_state": {"method": "r²SCAN", "program": "dft", "energy_above_hull_meV_per_atom": 43, "magnetic_order": "none"}, "notes_on_the_results": {"notes": ["The free electrons' plasma energy is 4.93 eV (5.2 across c and 4.3 along c). The plasmon is given for light polarised across c, where the crystal conducts best. That polarisation's ε₁ first rises through zero at 7.01 eV, but with an ε₂ of 2.9 that is too damped to count as a plasmon. With such a loss a zero counts only if its width is under a fifth of its energy, and this one's width is more than that energy. That polarisation has no plasmon up to 24 eV.", "For light polarised across c, the ε₂ of the transitions between bands is already over 1 at 0.3 eV, the lowest energy that is looked at, so no onset is given.", "The absorption of a small sphere of it in water has no strong, clear peak between 0.5 and 5 eV, but rises to 97 μm² per μm³ by 5 eV. The sphere's plasmon needs ε₁ near −3.5 and a small ε₂.", "From 6.74 eV to 7.01 eV, ε₁ is negative for one polarisation and positive for another. But to count as hyperbolic it has to be larger in size than ε₂ in both, and no such range is 0.05 eV wide. Within that stretch it comes nearest at 6.84 eV, where ε is −0.20 + 2.9i across c and 0.19 + 2.8i along c.", "The remaining notes are on the crystal's structure and ground state.", "Another structure of this formula, one from the Materials Project in space group I4/mmm, lies 20 meV per atom below the crystal."]}, "run_times": {"this_property": ["r²SCAN single point with independent-particle optics (8 atoms, 640 k-points, 135 bands, k·p interpolation between the k-points): 2.5 min on 4 vCPUs (Intel Xeon)."]}}